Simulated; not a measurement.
{"formula": "BiInSe2", "space_group": "C2/m", "property": "band gap", "method": {"name": "HSE06, without phonons or spin–orbit coupling, but for the values that name the coupling", "program": "dft", "known_error": "In our tests HSE06 closed several narrow gaps, of up to 0.3 eV, and an optical one of 0.75 eV. A zero can also be false where the real crystal has a lower symmetry."}, "notes": ["The calculation keeps the crystal's symmetry, so it could miss a gap that needs orbitals or charges to order, or atoms to pair."], "values": {"band_gap_eV": 0.0, "band_gap_with_spin_orbit_eV": 0.0}, "structure": {"cell": {"a": 17.454, "b": 4.116, "c": 6.714, "beta": 90.51}, "sites": [["Bi", "4i", 0.247, 0, 0.6695], ["In", "2a", 0, 0, 0], ["In", "2d", 0, 0.5, 0.5], ["Se", "4i", 0.0865, 0, 0.6612], ["Se", "4i", 0.4141, 0, 0.8302]], "relaxed_in": "r²SCAN+rVV10", "starting_structure": "a calculated one from the Alexandria database"}, "ground_state": {"method": "r²SCAN+rVV10", "program": "dft", "energy_above_hull_meV_per_atom": 42, "band_gap_eV": 0.0, "band_gap_with_spin_orbit_eV": 0.0, "magnetic_order": "none"}, "notes_on_the_results": {"notes": ["The bands touch, cross or nearly do, so any gap is under 0.05 eV.", "The band edges aren't followed once the gap has closed, so how far the bands overlap or have crossed is unknown.", "When HSE06 is made self-consistent with spin–orbit coupling, any gap is still under 0.05 eV.", "The remaining notes are on the crystal's structure and ground state.", "Spin–orbit coupling takes the ground state's density of states at the Fermi level from 0.02 to 0.04 per eV per atom."]}, "run_times": {"this_property": ["HSE06 single point with band energies (8 atoms, 80 k-points, bands at 1 k-point): 2.5 min on 16 vCPUs (AMD EPYC).", "HSE06+SOC single point with band energies (8 atoms, 80 k-points, bands at 1 k-point): 16 min on 32 vCPUs (AMD EPYC).", "Together these used 9.2 vCPU-hours."]}}